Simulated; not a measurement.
{"formula": "MgZrIr", "space_group": "Pnma", "property": "electric field gradients and quadrupole couplings", "method": {"name": "r²SCAN", "program": "dft", "known_error": "These runs use's own PAW data, which differ from the ground state's."}, "notes": ["The gradients are for atoms at rest. Vzz is the tensor's principal value of largest size. A coupling is the size of eQVzz/h, for the isotope's tabulated quadrupole moment Q (Stone, IAEA, INDC(NDS)-0833, 2021).", "Spin–orbit coupling is left out, which can move the gradients at and beside Ir. In our tests it moved some heavy elements' by next to nothing, and Bi's in Bi₂Se₃ by over half."], "caution": "Some of these results are doubtful; see the notes after them.", "structure": {"cell": {"a": 5.61, "b": 4.713, "c": 8.23}, "sites": [["Mg", "4c", 0.0107, 0.25, 0.2263], ["Zr", "4c", 0.1812, 0.25, 0.5893], ["Ir", "4c", 0.2031, 0.25, 0.9306]], "relaxed_in": "r²SCAN", "starting_structure": "a guess, made by putting other elements into another crystal's structure, and relaxing or resizing it with learned potentials"}, "values": {"sites": {"Mg": {"Vzz_1e21_V_per_m2": -0.92, "asymmetry": 0.74, "isotope": "25Mg", "quadrupole_coupling_size_MHz": 4.42, "highest_NQR_line_MHz": 1.22}, "Zr": {"Vzz_1e21_V_per_m2": 2.24, "asymmetry": 0.27, "isotope": "91Zr", "quadrupole_coupling_size_MHz": 9.51, "highest_NQR_line_MHz": 2.81}, "Ir": {"Vzz_1e21_V_per_m2": 15.3, "asymmetry": 0.9, "Vzz_axis": "at 48° to its shortest bond (to Mg)", "isotope": "191Ir", "quadrupole_coupling_size_MHz": 302, "highest_NQR_line_MHz": 170}}}, "ground_state": {"method": "r²SCAN", "program": "dft", "energy_above_hull_meV_per_atom": 0, "magnetic_order": "none"}, "notes_on_the_results": {"notes": ["By Löwdin's projections in the DFT code, Ir's d orbitals hold 8.20 electrons, and dxy + dx²−y² − (dxz + dyz)/2 − dz² is +0.04, with z along the axis of Vzz. These counts move charge from anions to cations, so they compare only between sites with like neighbours, and to about 0.03 electron. A positive imbalance makes Vzz more positive, but uneven p orbitals, which aren't counted, often outweigh it.", "The gradient at Ir is less sure than the known error says.", "At Mg and Zr, a coarser mesh of k-points may change the gradient by up to a quarter, or by 0.04 × 10²¹ V/m² where it is small.", "Where the asymmetry is near 1, Vzz's sign and axis say little."]}, "run_times": {"this_property": ["r²SCAN single point with electric field gradients (12 atoms, 864 k-points): 2.4 min on 4 vCPUs (Intel Xeon).", "r²SCAN single point with electric field gradients on a coarser k-mesh as a check (12 atoms, 420 k-points): 50 s on 4 vCPUs (Intel Xeon).", "r²SCAN single point (12 atoms, 420 k-points): 11 s on 16 vCPUs (AMD EPYC).", "Together these used 16 vCPU-minutes."]}}